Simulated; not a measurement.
{"formula": "AlCr5Se8", "space_group": "F-43m", "property": "surface energy and band edges", "of": {"face": "(1 1 1)", "terminations": ["Cr, with Al at 0.82 Å beneath it as cut", "Cr, with 4 Se at 0.85 Å beneath it as cut"]}, "method": {"name": "r²SCAN on a slab, with HSE06 for the band edges that are marked so", "program": "dft", "known_error": "Magnets with a gap are untested, and on ten faces of other crystals ionisation energies were on average 0.8 eV too low in r²SCAN and 0.4 eV off in HSE06, and up to 1.7 and 1.1 too low."}, "notes": ["The slab was started in the crystal's magnetic order, and no other was tried at the face.", "The band edges given are the crystal's own.", "The surface stress is rough: in our test on one face of a metal, it went from 0.8 to 1.9 N/m with the mesh and the thickness.", "The moments are sizes, for each element's outermost atoms, however deep those lie. Each is within a sphere whose radius is about 0.4 of its atom's shortest bond, so a change in that bond at the face changes the value by that alone.", "The cut breaks 8.2 Cr–Se (2.48 to 2.52 Å) and 2.1 Al–Se (2.43 Å) bonds per nm², for the two new faces together.", "The slab's two sides differ, so its energy and stress are their means, and any pair of numbers is in the order of the terminations.", "The slab's atoms weren't shaken in DFT, so any distortion that orders the orbitals at the face may have been missed. In our tests with a U on six faces whose ions have a choice of orbitals, shaking lowered two surface energies, by 12 and 23%.", "The slab is bare and stoichiometric. A learned potential (PET-OMat) chose its cut and starting positions, from which r²SCAN relaxed it, with its middle held. A reconstruction may have been missed.", "The remaining notes are on the crystal's structure and ground state.", "r²SCAN can choose the wrong magnetic order, or give one to a crystal that really has none."], "caution": "Some of these results are doubtful; see the notes after them.", "structure": {"cell": {"a": 10.602}, "sites": [["Al", "4a", 0, 0, 0], ["Cr", "4c", 0.25, 0.25, 0.25], ["Cr", "16e", 0.6221, 0.6221, 0.6221], ["Se", "16e", 0.3851, 0.3851, 0.3851], ["Se", "16e", 0.8677, 0.8677, 0.8677]], "relaxed_in": "r²SCAN", "starting_structure": "a calculated one from the Alexandria database", "slab": {"atoms": 42, "thickness_A": 18.4, "surface_cell": {"a": 7.5, "b": 7.5, "gamma": 120.0}}}, "values": {"mean_surface_energy_J_per_m2": 0.74, "ionisation_energy_eV": [3.99, 6.4], "electron_affinity_eV": [3.53, 5.94], "ionisation_energy_hse06_eV": [4.25, 6.68], "electron_affinity_hse06_eV": [3.39, 5.82], "work_function_eV": [3.69, 6.1], "mean_tensile_surface_stress_averaged_over_directions_N_per_m": 0.6, "outer_atoms_move_out_from_slab_middle_A": [{"Cr": -0.24}, {"Cr": -1.83}], "moment_within_spheres_of_topmost_atoms_μB": [{"Cr": 3.97}, {"Cr": 3.02}], "their_moment_within_spheres_in_the_crystal_μB": [{"Cr": 3.1}, {"Cr": 3.55}]}, "ground_state": {"method": "r²SCAN", "program": "dft", "energy_above_hull_meV_per_atom": 0, "magnetic_order": "ferromagnetic"}, "notes_on_the_results": {"notes": ["Relaxing moves Cr atoms by up to 1.8 Å, so the values are of a face that has rearranged, and may no longer end as it was cut.", "The slab has next to no gap. That may be because its faces have states of their own or charge passes between them, but also because its d or f electrons have filled other orbitals than in the crystal, so all its values are doubtful.", "HSE06 was run on a mesh that is coarse for a slab with no gap, so its band edges are less sure.", "Another cut of this face gives 0.65 J/m², as the mean of its two sides.", "The remaining notes are on the crystal's structure and ground state.", "Without a U, the gap in r²SCAN of a compound with moments on an open d shell can be several times too narrow."]}, "run_times": {"this_property": ["The learned potential PET-OMat, first guess at the structure, which DFT may not use (14 atoms): 11 s on 4 vCPUs (AMD EPYC).", "The learned potential PET-OMat, screening and relaxations of candidate slabs, 4 runs: from 92 s (at most 96 atoms, 1 face) to 4.2 min (at most 96 atoms, 7 faces) on 16 vCPUs, summing to 9.5 min.", "r²SCAN single point, 30 runs (spin-polarised): from 21 s (28 atoms, 16 k-points, cell with vacuum) to 14 min (84 atoms, 40 k-points, cell with vacuum) on 16 vCPUs, summing to 2.3 h.", "r²SCAN single point, 4 runs (spin-polarised): from 65 s (28 atoms, 9 k-points, cell with vacuum) to 3.1 min (14 atoms, 176 k-points) on 4 vCPUs, summing to 6.5 min.", "r²SCAN relaxation in a fixed cell, 12 runs (spin-polarised, cell with vacuum): from 43 s (28 atoms, 9 k-points, 6 steps) to 12 min (84 atoms, 15 k-points, 7 steps) on 16 vCPUs (AMD EPYC), summing to 49 min.", "HSE06 single point with band energies, 2 runs (14 atoms, 3×3×3 k-mesh, bands at 5 k-points, spin-polarised): 51 to 59 s each on 16 vCPUs (AMD EPYC).", "PBEsol+U single point, 6 runs (14 atoms, 2×2×2 k-mesh, spin-polarised): 7 to 17 s each on 4 vCPUs (AMD EPYC), summing to 77 s.", "PBEsol+U search for the lowest filling of the orbitals (14 atoms, 2×2×2 k-mesh, spin-polarised, light settings): 78 s on 4 vCPUs (AMD EPYC).", "r²SCAN single point with band energies, 2 runs (14 atoms, bands at 1 k-point, spin-polarised): 14 s (3×3×3 k-mesh) and 19 s (4×4×4 k-mesh) on 4 vCPUs (AMD EPYC).", "r²SCAN single point with band energies (42 atoms, 64 k-points, bands at 7 k-points, spin-polarised, cell with vacuum): 2.1 min on 16 vCPUs (AMD EPYC).", "HSE06 single point, 4 runs (spin-polarised, cell with vacuum): from 3.5 min (28 atoms, 9 k-points) to 24 min (56 atoms, 6 k-points) on 16 vCPUs (AMD EPYC), summing to 70 min.", "Together these used 73 vCPU-hours.", "These runs were for 6 cuts of its faces together."]}}